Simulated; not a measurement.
{"what": "the Si 2p and O 1s XPS lines at a defect", "defect": "a dangling bond on Si, backed by three O", "place": "3.3 Å into the amorphous SiO₂ from interface 1, Si(001) under SiO₂", "stack": "SiO₂ on Si(001) (model 4)", "series": ["XPS lines: the dangling bonds of one stack, in a stack of SiO₂ on Si(001) (model 4)"], "model": "The clean cell has 280 atoms and is 11.5 × 11.5 Å in the plane. It repeats 18 Å of Si and 16 Å of amorphous SiO₂, with no vacuum. In the plane the Si has r²SCAN's lattice constant (a = 5.444 Å). The film is one small, fully bonded network of about 2.2 g/cm³, which stands in for the glass. The channel's atoms with one, two and three bonds to O number 1, 5 and 6 at interface 1, and 3, 2 and 6 at interface 2. The cell is one of 48 networks that were annealed by switching bonds under a model of springs, with six H atoms on chosen sorts of site. The learned potential PET-MAD relaxed the lowest, and r²SCAN chose among eight for a low energy, a clean gap, a small field in the channel and a usual density. The cell was aged until 47 anneals and pushes with PET-MAD proposed nothing that r²SCAN put 0.01 eV lower. r²SCAN then relaxed its atoms and its period. A real interface has many local structures, and this is only one.", "method": "XPS binding energies by ΔSCF in VASP 6.6.1, with plane waves to 420 eV and PAW potentials, in the screened hybrid HSE06, the meta-GGA r²SCAN and the GGA PBEsol, each self-consistent. A binding energy is the total energy with one core electron taken from one atom, less the ground state's, with the atoms held. The valence electrons relax about the hole. The hole is spherical and has no spin, and the other core electrons are frozen, so there are no multiplets, spin–orbit splittings, satellites or widths. The structures were relaxed beforehand in our DFT code's HSE06. The runs have the one k-point (¼, ¼, ¼). The electron leaves the cell, and the hole's periodic images are removed by this study's own solution of Komsa and Pasquarello's model, with the layers' calculated optical permittivities. That leaves a lone hole at its nearest interface, with the thick layer on each side going on for ever, and with any layer of under 8.5 Å between them as it is. No layer has free carriers. The defect has the lowest form that a search found near its site, from starts that were built by rule or proposed by learned potentials. It's named as it was built, and its bonds show what it became. Only a few of the added and near atoms have a hole. Most near ones were picked for a bond to an added atom or for the largest change of their potential in our DFT code, so they aren't typical. Each charge has the spin that a search for lower electronic states found in our DFT code, and keeps it with the hole. Of the charges that stayed at the defect, those given are up to three that HSE06 has lowest as the Fermi level crosses the gap of Si, with the one at its top, and the neutral one of a bare O vacancy. None under −4 was tried, and those over +4 only for some impurities and added protons. The defect's own images are removed by that model too, with static permittivities, and its cell is lined up with the clean stack at the far atoms. The PAW files are H, O and Si_GW. VASP's warning from BRMIX comes once, as a charged cell's run starts from neutral atoms' densities, and is harmless there. Where mixing didn't settle, a run went on by direct minimisation, and any error from FEXCP is that first try's.", "known_errors": "Against measurements, this study's HSE06 values (r²SCAN's at metals) were off on average by 0.32 eV (28.4%) in 55 shifts of atoms at interfaces or defects (with the right sign in 50 of the 51 of 0.3 eV or more), 0.33 eV (12.1%) in 16 shifts between layers (with the right sign in 16 of the 16 of 0.3 eV or more) and 0.42 eV (42% of a typical shift of 1 eV) in 38 lines counted from another element's or from a metal's Fermi level. Our marks are 25% with nine right signs in ten for each of the first two groups, and 0.5 eV for the third. By those, the first misses. Without GeO₂'s values, whose miss led us to change Ge's PAW file, the first group was 0.29 eV (26.6%) off, and the first misses. 49 more measured values have no calculated one. A measured peak's assignment to a bonding is itself often inferred, and some were measured on another shell, as Ga's and Ge's 3d. Of the shifts in the first two groups, Si's 36 were 0.20 eV (10.8%) off; O's 12 were 0.50 eV (32.1%) off. As a test of the frozen core, HSE06's shifts between gas molecules were set against all-electron ΔSCF in PySCF: Si 2p was, on average over 5 shifts, 0.26 eV (12%) too large; O 1s was, on average over 15 shifts, 0.02 eV (1%) off. In r²SCAN, a cell of twice the area moved six shifts in three clean stacks by up to 0.04 eV (4% of a shift of 1 eV), and a 4 × 4 mesh of k-points by up to 0.01. A shift between two layers includes this model's interface dipole. Its error can only be judged from the band offsets, which have the functional's own error too. In our DFT code's HSE06 its barrier for holes from Si into amorphous SiO₂, as a mean over its interfaces, is 0.81 eV (18%) under the median of 4 laboratories' measurements. Over this study's defects the size checks average 0.02, 0.03 and 0.07 eV at charges 0, ±1 and ±2 (about 9, 3 and 6% of the initial-state changes), though far-reaching forms have none. At ±3 and ±4, where few have one, the correction for the defect's images averages 0.4 eV (25%). No higher charge has one, so those are the least sure. ", "notes": ["An unpaired electron splits the lines of the atoms that it lies on, and the values are of the mean.", "No value is given where a run didn't converge or gave no result. That is so in HSE06 for Si127 in charge +1.", "No value is given where the hole pulls an empty level under the filled ones, and draws electrons into it, which sudden photoemission need not do. That is so in r²SCAN and PBEsol for Si127 in charge +1, Si150 in charge +1 and Si127 in charge 0.", "A hole and its periodic images can pull an empty level under the filled ones, and the lowest state then has electrons in that level, which sudden photoemission need not put there. Where that happened or was likely, or the run didn't settle, the value is instead that of the state which direct minimisation reaches from the ground state's orbitals, with no empty bands, of which VASP warns. That is so in r²SCAN and PBEsol for O223 in charge +1.", "No value is given where it wasn't run, as r²SCAN's hole had drawn electrons into an empty level. That is so in HSE06 for Si127 in charge 0."], "conventions": "A shift is positive where the binding energy is higher, and counts from a layer's mean line in the clean stack: Si 2p from that of the Si and O 1s from that of the amorphous SiO₂. A mean line is that of the layer's regular inner atoms, with their mean initial state and the mean screening of up to three of them. A shift's initial-state part is that of the core's Kohn–Sham level in the ground state, and its final-state part is the rest, which comes from how the hole is screened. Each binding energy is calculated as a difference from the same line in a gas, and put on an absolute scale by the measured Si 2p at 107.3 eV in SiH₄ (as given in Ozaki, arXiv:1607.05544, 2016) and O 1s at 539.9 eV in H₂O (as given in Huang, J. Chem. Theory Comput., 20, 7990, 2024). A shift uses no measured value. The valence edge of Si is its bulk's, at the layer's middle in the clean stack, in each functional's own bands, and a crystal's includes spin–orbit coupling. Its distance from this cell's last filled level is our DFT code's, with r²SCAN's for PBEsol. A measurement from the Fermi level is higher by that level's height over the edge. An IAO charge is an atom's charge in our DFT code's intrinsic atomic orbitals, in HSE06, without the hole. Atoms keep their numbers in the clean stack. A depth counts from the plane that divides two layers, which an interface's own atoms can lie on either side of. Both interfaces are Si(001) under SiO₂. Added atoms follow the last. A change is an atom's binding energy with the defect, less its own in the clean stack. Places in Å count from the defect's centre, with z across the layers. A size check is what a cell of twice the area, relaxed again, would add to a line's initial-state part, going by the potential at that atom in our DFT code's HSE06. The values don't include it.", "mean_lines_of_the_clean_stack": [{"line": "Si 2p", "layer": "Si", "inner_atoms": 81, "of_which_a_hole_counts_in_the_mean": 1, "shift_eV": "the zero", "Si 2p binding energy from the valence edge of Si, eV": {"HSE06": 99.18, "r²SCAN": 99.32, "PBEsol": 99.65}, "standard_deviation_of_their_initial_state_shifts_in_PBEsol_eV": 0.1, "slope_of_the_layer's_initial_state_shifts_along_z_in_PBEsol_eV_per_nm": 0.07, "part of the line that is screening by the other layers, in the continuum model, eV": 0.02}, {"line": "Si 2p", "layer": "amorphous SiO₂", "inner_atoms": 27, "of_which_a_hole_counts_in_the_mean": 3, "shift_eV": {"HSE06": 4.06, "r²SCAN": 4.19, "PBEsol": 3.8}, "Si 2p binding energy from the valence edge of Si, eV": {"HSE06": 103.25, "r²SCAN": 103.51, "PBEsol": 103.45}, "standard_deviation_of_their_initial_state_shifts_in_PBEsol_eV": 0.15, "slope_of_the_layer's_initial_state_shifts_along_z_in_PBEsol_eV_per_nm": 0.17, "part of the line that is screening by the other layers, in the continuum model, eV": -0.18}, {"line": "O 1s", "layer": "amorphous SiO₂", "inner_atoms": 60, "of_which_a_hole_counts_in_the_mean": 3, "shift_eV": "the zero", "O 1s binding energy from the valence edge of Si, eV": {"HSE06": 532.27, "r²SCAN": 532.61, "PBEsol": 532.78}, "standard_deviation_of_their_initial_state_shifts_in_PBEsol_eV": 0.14, "slope_of_the_layer's_initial_state_shifts_along_z_in_PBEsol_eV_per_nm": 0.17, "part of the line that is screening by the other layers, in the continuum model, eV": -0.17}], "the_same_atoms_in_the_clean_stack": [{"atom": "Si127", "place": "3.3 Å into the amorphous SiO₂ from interface 1", "bonds_angstrom": {"H128": 1.465, "O280": 1.625, "O212": 1.627, "O248": 1.636}, "iao_charge": 1.57, "Si 2p shift, eV": {"HSE06": 3.16, "r²SCAN": 3.29, "PBEsol": 2.96}, "parts_of_PBEsol's_shift_eV": {"initial_state": 0.75, "final_state": 2.21}}, {"atom": "O223", "place": "6.6 Å into the amorphous SiO₂ from interface 1", "bonds_angstrom": {"Si150": 1.604, "Si113": 1.605}, "bond_angles_degrees": [148], "iao_charge": -0.93, "O 1s shift, eV": {"HSE06": -0.1, "r²SCAN": -0.1, "PBEsol": -0.1}, "parts_of_PBEsol's_shift_eV": {"initial_state": -0.12, "final_state": 0.02}}, {"atom": "Si150", "place": "5.7 Å into the amorphous SiO₂ from interface 1", "bonds_angstrom": {"O223": 1.604, "O252": 1.607, "O280": 1.61, "O186": 1.627}, "iao_charge": 1.84, "Si 2p shift, eV": {"HSE06": 3.79, "r²SCAN": 3.92, "PBEsol": 3.55}, "parts_of_PBEsol's_shift_eV": {"initial_state": 1.21, "final_state": 2.34}}], "with_the_defect": [{"charge": "+1", "net_spin_moment_mu_B": 0, "Fermi levels at which our DFT code's HSE06 has it lowest of the charges that stayed at the defect, in eV over the valence edge of Si where that layer comes nearest, in a gap of 1.13 eV": [0.0, 0.83], "place": "4.3 Å into the amorphous SiO₂ from interface 1", "new_bonds_angstrom": {"Si127–O223": 1.83}, "atoms_with_a_hole": [{"atom": "Si127", "which": "0.0 Å from the defect's centre", "place": "4.3 Å into the amorphous SiO₂ from interface 1", "bonds_angstrom": {"O212": 1.579, "O248": 1.58, "O280": 1.631, "O223": 1.828}, "iao_charge": 1.85, "size_check_eV": 0.04}, {"atom": "O223", "which": "1.8 Å from the defect's centre", "place": "6.1 Å into the amorphous SiO₂ from interface 1", "bonds_angstrom": {"Si113": 1.738, "Si150": 1.758, "Si127": 1.828}, "bond_angles_degrees": [88, 131, 140], "iao_charge": -0.86, "O 1s shift, eV": {"HSE06": 2.81, "r²SCAN": 2.8, "PBEsol": 2.68}, "parts_of_PBEsol's_shift_eV": {"initial_state": 3.07, "final_state": -0.39}, "change_eV": {"HSE06": 2.91, "r²SCAN": 2.9, "PBEsol": 2.78}, "parts_of_PBEsol's_change_eV": {"initial_state": 3.18, "final_state": -0.4}, "size_check_eV": 0.03}, {"atom": "Si150", "which": "2.5 Å from the defect's centre", "place": "5.6 Å into the amorphous SiO₂ from interface 1", "bonds_angstrom": {"O252": 1.565, "O186": 1.594, "O280": 1.629, "O223": 1.758}, "iao_charge": 1.84, "Si 2p shift, eV": {"HSE06": 5.61}, "change_eV": {"HSE06": 1.82}, "size_check_eV": 0.05}], "near_atoms_angstrom": {"Si127": [0.0, 0.0, 0.0], "O212": [-0.12, -1.49, -0.51], "O248": [1.4, 0.69, -0.25], "O280": [-1.34, 0.89, -0.29], "O223": [-0.46, 0.2, 1.76], "Si150": [-1.76, 1.26, 1.24], "Si175": [-1.2, -2.64, -0.97], "Si5": [2.47, 1.36, -1.33], "Si113": [0.18, -0.12, 3.34], "O259": [-2.6, -1.93, -1.25], "O221": [1.65, -0.67, 2.98], "O186": [-1.42, 2.77, 1.64], "O272": [0.17, 3.59, -0.22], "O187": [2.62, 0.26, -2.5], "O252": [-3.18, 0.83, 1.73], "O205": [2.7, -2.38, 1.24], "O263": [-1.29, -3.6, 0.34]}, "PBEsol's initial-state changes of the near atoms' lines, with no hole, eV": {"Si127 2p": 2.49, "O212 1s": 1.52, "O248 1s": 1.54, "O280 1s": 1.58, "O223 1s": 3.18, "Si150 2p": 1.77, "Si175 2p": 0.81, "Si5 2p": 0.83, "Si113 2p": 1.62, "O259 1s": 0.62, "O221 1s": 1.19, "O186 1s": 1.26, "O272 1s": 0.63, "O187 1s": 0.56, "O252 1s": 1.37, "O205 1s": 0.61, "O263 1s": 0.58}}, {"charge": "0", "net_spin_moment_mu_B": 1, "hirshfeld_spins_in_dft's_HSE06": {"Si127": 0.67}, "Fermi levels at which our DFT code's HSE06 has it lowest of the charges that stayed at the defect, in eV over the valence edge of Si where that layer comes nearest, in a gap of 1.13 eV": [0.83, 1.13], "place": "3.3 Å into the amorphous SiO₂ from interface 1", "atoms_with_a_hole": [{"atom": "Si127", "which": "0.0 Å from the defect's centre", "place": "3.3 Å into the amorphous SiO₂ from interface 1", "bonds_angstrom": {"O280": 1.631, "O212": 1.634, "O248": 1.645}, "bond_angles_degrees": [108, 110, 110], "iao_charge": 1.39, "size_check_eV": 0.0}, {"atom": "O223", "which": "3.4 Å from the defect's centre", "place": "6.6 Å into the amorphous SiO₂ from interface 1", "bonds_angstrom": {"Si150": 1.604, "Si113": 1.605}, "bond_angles_degrees": [148], "iao_charge": -0.93, "O 1s shift, eV": {"HSE06": -0.1, "r²SCAN": -0.1, "PBEsol": -0.1}, "parts_of_PBEsol's_shift_eV": {"initial_state": -0.1, "final_state": 0.0}, "change_eV": {"HSE06": 0.0, "r²SCAN": 0.0, "PBEsol": 0.0}, "parts_of_PBEsol's_change_eV": {"initial_state": 0.02, "final_state": -0.02}, "size_check_eV": 0.0}, {"atom": "Si150", "which": "3.0 Å from the defect's centre", "place": "5.7 Å into the amorphous SiO₂ from interface 1", "bonds_angstrom": {"O223": 1.604, "O252": 1.606, "O280": 1.613, "O186": 1.626}, "iao_charge": 1.84, "Si 2p shift, eV": {"HSE06": 3.76, "r²SCAN": 3.89, "PBEsol": 3.51}, "parts_of_PBEsol's_shift_eV": {"initial_state": 1.24, "final_state": 2.27}, "change_eV": {"HSE06": -0.02, "r²SCAN": -0.03, "PBEsol": -0.04}, "parts_of_PBEsol's_change_eV": {"initial_state": 0.03, "final_state": -0.07}, "size_check_eV": 0.0}], "near_atoms_angstrom": {"Si127": [0.0, 0.0, 0.0], "O280": [-1.26, 0.61, 0.85], "O212": [0.0, -1.62, 0.18], "O248": [1.42, 0.62, 0.56], "Si5": [2.58, 1.31, -0.36], "Si175": [-1.07, -2.82, -0.03], "Si150": [-1.6, 1.01, 2.37], "O187": [2.83, 0.21, -1.53], "O259": [-2.54, -2.19, -0.22], "O223": [-0.78, 0.0, 3.31], "O272": [0.24, 3.44, 0.65], "O190": [2.1, 2.75, -0.93], "O186": [-1.19, 2.56, 2.63], "O253": [-0.61, -2.06, -3.32], "O224": [-0.71, -3.71, -1.33], "O263": [-1.04, -3.76, 1.3], "Si151": [-1.09, 3.69, 1.49]}, "PBEsol's initial-state changes of the near atoms' lines, with no hole, eV": {"Si127 2p": 0.31, "O280 1s": 0.09, "O212 1s": 0.13, "O248 1s": 0.15, "Si5 2p": 0.03, "Si175 2p": 0.03, "Si150 2p": 0.03, "O187 1s": 0.01, "O259 1s": 0.01, "O223 1s": 0.02, "O272 1s": 0.01, "O190 1s": 0.01, "O186 1s": 0.01, "O253 1s": -0.01, "O224 1s": 0.01, "O263 1s": 0.02, "Si151 2p": 0.0}}], "agreement_of_the_functionals_on_the_changes": {"margin": 0.1, "all methods": {"on_each_atom's_sign": {"agree": 1, "disagree": 0, "too_close_to_tell": 2}, "on_each_pair's_order": {"agree": 2, "disagree": 0, "too_close_to_tell": 1}}, "r²SCAN against HSE06": {"on_each_atom's_sign": {"agree": 1, "disagree": 0, "too_close_to_tell": 2}, "on_each_pair's_order": {"agree": 2, "disagree": 0, "too_close_to_tell": 1}, "mean_difference": -0.00667, "mean_absolute_difference_as_percent_of_the_mean_size": 0.7, "mean_absolute_difference_in_changes_between_atoms_as_percent_of_their_mean_size": 0.3}, "PBEsol against HSE06": {"on_each_atom's_sign": {"agree": 1, "disagree": 0, "too_close_to_tell": 2}, "on_each_pair's_order": {"agree": 2, "disagree": 0, "too_close_to_tell": 1}, "mean_difference": -0.05, "mean_absolute_difference_as_percent_of_the_mean_size": 5.1, "mean_absolute_difference_in_changes_between_atoms_as_percent_of_their_mean_size": 4.4}}, "median minutes for one hole on 32 CPUs, with each functional starting from the last one's orbitals": {"PBEsol": 6.5, "r²SCAN": 7.5, "HSE06": 31.1}, "run_times": ["single points of the ground state in VASP, in PBEsol, then r²SCAN, then HSE06, 3 runs (279 to 280 atoms): 2,582 to 4,225 s each on 32 vCPUs (AMD EPYC, Intel Xeon).", "single points with a core hole in VASP, in PBEsol, then r²SCAN, then HSE06, 15 runs (279 to 280 atoms): 1,581 to 10,012 s each on 32 vCPUs (AMD EPYC, Intel Xeon).", "single points with a core hole and no empty bands in VASP, from PBEsol's ground state, in PBEsol, then r²SCAN (279 atoms): 579 s on 32 vCPUs (Intel Xeon).", "single points with a core hole in VASP, in PBEsol, then r²SCAN (279 atoms): 1,900 s on 32 vCPUs (Intel Xeon)."]}